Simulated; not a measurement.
{"title": "Ge₂H₆(g) → GeH₃* + GeH₃*, at whichever two nearby dimer atoms give the lowest path (bare Ge and bare Ge) on Ge(001)-2×1, strained by −3.0% in its plane", "sort": "dissociative adsorption", "process": "epitaxy on Ge from the vapour, or its doping, pretreatment or contamination", "equation": "Ge₂H₆(g) → GeH₃* + GeH₃*", "surface": "Ge(001)-2×1, strained by −3.0% in its plane: rows of dimers, eight to a cell. It is clean. The site is whichever two nearby dimer atoms give the lowest path (Ge and Ge), which are bare. In the equation, * marks a group on the surface.", "molecules": ["digermane"], "series": [{"series": "dissociative adsorption, as the strain changes (reaction: Ge₂H₆(g) → GeH₃* + GeH₃*; crystal: Ge; face: (001)-2×1; cover of the other sites: none; at whichever two nearby dimer atoms give the lowest path (bare Ge and bare Ge))", "what_changes": "the strain", "here": "strained by −3.0% in its plane"}, {"series": "dissociative adsorption, as the crystal changes (reaction: Ge₂H₆(g) → GeH₃* + GeH₃*; face: (001)-2×1; cover of the other sites: none; site: whichever two nearby dimer atoms give the lowest path; strain: strained by −3.0% in its plane)", "what_changes": "the crystal", "here": "Ge, at whichever two nearby dimer atoms give the lowest path (bare Ge and bare Ge)"}, {"series": "dissociative adsorption, as the reaction changes (crystal: Ge; face: (001)-2×1; cover of the other sites: none; strain: strained by −3.0% in its plane; at whichever two nearby dimer atoms give the lowest path (bare Ge and bare Ge))", "what_changes": "the reaction", "here": "Ge₂H₆(g) → GeH₃* + GeH₃*"}], "method": {"slab": "The slab has 7 atomic layers, and was built, before its strain, at the bulk's r²SCAN+rVV10 lattice constants. Its lowest two layers are held, as is the underside's ending of H. The top's reconstruction and cover were chosen, and weren't tested against others. For this record DFT relaxed all but the 64 held atoms of the slab's 144 (Ge₁₁₂H₃₂), in a periodic cell of 15.52 by 15.52 Å at 90° (2.41 nm²) that is 27.5 Å high.", "dft": "Plane-wave PAW DFT in our DFT code, with a cutoff of 510 eV (around which the plane waves fade out), the single k-point (0.25, 0.25), Gaussian smearing of 0.02 eV and a dipole correction. Each gas is one molecule in a box, at the same cutoff. Structures were converged on r²SCAN+rVV10's own forces, to 0.03 eV/Å unless a doubt says otherwise, by our optimiser, in which a learned potential only chooses the next point. Each energy is then a single point with a search for lower electronic states, magnetic ones included. The values in HSE06-D3(BJ), rev-vdW-DF2 and RPBE are such single points on r²SCAN+rVV10's structures, and not those methods' own minima or saddles. RPBE has no dispersion term, so can put a state that dispersion binds, as it does a large adsorbed molecule, far too high.", "search": "Paths were searched with the potential PET-MAD (PET-MAD-S 1.6, learned from r²SCAN without spin), with D3(BJ) added. From 10 choices of reacting atoms it relaxed 112 poses with the bonds half made, tried to climb from 22 of them to saddles, and drove the bonds from 10 other starts, and found 3 paths, repeats included. The choices were of these sorts: the two halves go to the two atoms of one dimer; the two halves go to neighbouring atoms of two dimers in one row; the two halves go to facing atoms of two dimer rows; the two halves go to opposite ends of two neighbouring dimers. One of the lowest paths was then tried in DFT. Each saddle has a negative curvature in DFT, and was followed down on both sides. A lower path, or another reaction altogether, may exist. Any barrier between the gas and the path's start wasn't searched for in DFT. For the product, DFT also began from a like step's form, with this step's elements put in and relaxed on a learned potential.", "zero_point_terms": "They are harmonic, from the vibrations of 16 atoms at and around the reacting bonds, with all the others held. Each is for r²SCAN+rVV10's own states, and needn't suit a method whose value is between others.", "warnings": "The optimiser's points go through the program's interface for dynamics, which can warn of a trajectory's energy whenever the search jumps to an unrelated structure. A real change of electronic state at a given structure shows against its single point, and is then listed as a doubt."}, "known_errors": ["This sort of step missed our check against measurements. Against 3 measured activation energies of hydrides' and HCl's sticking on Si(001) and Ge(001), with zero-point terms added and the lowest of our mechanisms for each, r²SCAN+rVV10 was off by 0.33 eV on average (98% of their mean size), and too low in each. On the same structures the error was 0.26 eV (77%) in HSE06-D3(BJ), 0.21 eV (62%) in rev-vdW-DF2, 0.19 eV (57%) in RPBE. An apparent activation energy of sticking is only a rough measure of the saddle's energy from the gas.", "In 94 random steps of this kind, a second search with two to four times the tries found a path more than 0.1 eV lower, or one with no barrier, in 6, where barriers averaged 1.0 eV. Six slower ones hadn't ended, and neither search can find a mechanism that wasn't among its routes.", "On our structures, mostly of non-metals, VASP's single points repeated 133 of r²SCAN+rVV10's barriers to 0.008 eV on average (1% of their mean size), and 159 reaction energies to 0.012 eV (1%). A finer k-mesh moved such values by under 0.01 eV on average (under 1%), and by 0.17 eV at most.", "Energies are electronic ones, extrapolated to no smearing, with no zero-point, thermal or entropy terms and no spin–orbit coupling. They hold for this slab and coverage, and the slab's size wasn't varied for this case."], "reacting_bonds": {"site_and_mechanism": "the two halves go to facing atoms of two dimer rows", "bonds_to_form": ["Ge145–Ge11", "Ge146–Ge10"], "bonds_to_break": ["Ge145–Ge146"]}, "outcome": "One saddle was found on the path.", "values": [{"quantity": "barrier", "definition": "The energy of the saddle less that of the adsorbed complex. The path itself starts 0.09 eV above the latter, and no barrier between those two was calculated.", "eV": {"r²SCAN+rVV10": 0.62, "HSE06-D3(BJ)": 0.61, "rev-vdW-DF2": 0.65, "RPBE": 0.83}, "agreement": "The slab's 3 methods with dispersion span 0.04 eV, or 6% of r²SCAN+rVV10's value.", "zero_point_term_to_add_eV": {"r²SCAN+rVV10": 0.01}}, {"quantity": "saddle's energy from the gas", "definition": "The energy of the saddle less that of the reactants apart. It's negative where the saddle lies below the gas's level.", "eV": {"r²SCAN+rVV10": 0.01, "HSE06-D3(BJ)": -0.19, "rev-vdW-DF2": 0.16, "RPBE": 1.04}, "agreement": "The slab's 3 methods with dispersion disagree on the sign, and span 0.35 eV.", "zero_point_term_to_add_eV": {"r²SCAN+rVV10": 0.01}}, {"quantity": "reverse barrier", "definition": "The energy of the saddle less that of the path's end.", "eV": {"r²SCAN+rVV10": 1.49, "HSE06-D3(BJ)": 1.45, "rev-vdW-DF2": 1.31, "RPBE": 1.54}, "agreement": "The slab's 3 methods with dispersion span 0.18 eV, or 12% of r²SCAN+rVV10's value.", "zero_point_term_to_add_eV": {"r²SCAN+rVV10": -0.02}}, {"quantity": "largest rise", "definition": "Each method's own largest rise from one state to a later one, between the reactants and the products, among the states that it calculated. In r²SCAN+rVV10 it's from the adsorbed complex to the saddle.", "eV": {"r²SCAN+rVV10": 0.62, "HSE06-D3(BJ)": 0.61, "rev-vdW-DF2": 0.65, "RPBE": 1.04}, "agreement": "The slab's 3 methods with dispersion span 0.04 eV, or 6% of r²SCAN+rVV10's value.", "zero_point_term_to_add_eV": {"r²SCAN+rVV10": 0.01}}, {"quantity": "adsorption energy", "definition": "The energy of the adsorbed complex less that of the reactants apart. It's negative where the gas binds, before it reacts. Only places near the reacting sites were searched.", "eV": {"r²SCAN+rVV10": -0.61, "HSE06-D3(BJ)": -0.8, "rev-vdW-DF2": -0.49, "RPBE": 0.21}, "agreement": "The slab's 3 methods with dispersion agree on the sign, and span 0.31 eV, or 51% of r²SCAN+rVV10's value. RPBE, without dispersion, has the opposite sign to r²SCAN+rVV10.", "zero_point_term_to_add_eV": {"r²SCAN+rVV10": 0.0}}, {"quantity": "reaction energy", "definition": "The energy of the path's end less that of the reactants apart. It's negative where the step releases energy. The product is the minimum in which this path ends, and may not be the lowest.", "eV": {"r²SCAN+rVV10": -1.48, "HSE06-D3(BJ)": -1.64, "rev-vdW-DF2": -1.16, "RPBE": -0.5}, "agreement": "The slab's 3 methods with dispersion agree on the sign, and span 0.48 eV, or 32% of r²SCAN+rVV10's value. RPBE, without dispersion, has the same sign as r²SCAN+rVV10.", "zero_point_term_to_add_eV": {"r²SCAN+rVV10": 0.03}}, {"quantity": "reaction energy to the lowest product found", "definition": "The same equation's energy, to the lowest product found, which DFT relaxed from a form that this or a like step had reached. This case's series take this value. Its route or site, before it relaxed: the two halves go to the two atoms of one dimer. In it Ge11 is bonded to Ge145, Ge27, Ge23 and Ge12; Ge12 is bonded to Ge146, Ge28, Ge24 and Ge11; Ge145 is bonded to H152, H151, H150 and Ge11; Ge146 is bonded to H148, H147, H149 and Ge12.", "eV": {"r²SCAN+rVV10": -1.95, "HSE06-D3(BJ)": -2.14, "rev-vdW-DF2": -1.58, "RPBE": -0.97}, "agreement": "The slab's 3 methods with dispersion agree on the sign, and span 0.56 eV, or 29% of r²SCAN+rVV10's value. RPBE, without dispersion, has the same sign as r²SCAN+rVV10."}], "rate_constants": {"about": "log₁₀ of rates in s⁻¹ over one saddle at one site, by harmonic transition-state theory. Each takes its method's energies, and r²SCAN+rVV10's quantum vibrations of the atoms that the zero-point terms cover, with those under 50 cm⁻¹ raised to that. The spread is that of the methods with dispersion. It isn't the whole error, since tunnelling, other paths, anharmonic motion and the other atoms' entropy are left out. None is given where a barrier is too low for the theory, or from a molecule that the method binds by under 3kT. They haven't been checked against measurements, and aren't rates of growth or etching.", "tables": [{"of": "From the gas over the saddle. It's for a free site and an ideal gas at 1 Torr, and holds while adsorbed molecules mostly desorb again. None is given where they would mostly fill the site.", "rates": [{"celsius": 300, "log10_per_second": {"r²SCAN+rVV10": 0.7, "HSE06-D3(BJ)": 2.4, "rev-vdW-DF2": -0.6, "RPBE": -8.4}, "spread_in_decades": 3.0}, {"celsius": 400, "log10_per_second": {"r²SCAN+rVV10": 0.8, "HSE06-D3(BJ)": 2.3, "rev-vdW-DF2": -0.3, "RPBE": -6.9}, "spread_in_decades": 2.6}, {"celsius": 500, "log10_per_second": {"r²SCAN+rVV10": 0.9, "HSE06-D3(BJ)": 2.2, "rev-vdW-DF2": -0.1, "RPBE": -5.8}, "spread_in_decades": 2.3}]}, {"of": "From the adsorbed complex over the saddle. The molecule can desorb instead, so this doesn't rank gases by how readily they react.", "rates": [{"celsius": 300, "log10_per_second": {"r²SCAN+rVV10": 6.7, "HSE06-D3(BJ)": 6.8, "rev-vdW-DF2": 6.5, "RPBE": null}, "spread_in_decades": 0.3}, {"celsius": 400, "log10_per_second": {"r²SCAN+rVV10": 7.6, "HSE06-D3(BJ)": 7.6, "rev-vdW-DF2": 7.3, "RPBE": null}, "spread_in_decades": 0.3}, {"celsius": 500, "log10_per_second": {"r²SCAN+rVV10": 8.2, "HSE06-D3(BJ)": 8.2, "rev-vdW-DF2": 8.0, "RPBE": null}, "spread_in_decades": 0.2}]}, {"of": "Backwards from the path's end over the saddle.", "rates": [{"celsius": 300, "log10_per_second": {"r²SCAN+rVV10": -0.5, "HSE06-D3(BJ)": -0.1, "rev-vdW-DF2": 1.1, "RPBE": -0.9}, "spread_in_decades": 1.6}, {"celsius": 400, "log10_per_second": {"r²SCAN+rVV10": 1.5, "HSE06-D3(BJ)": 1.8, "rev-vdW-DF2": 2.8, "RPBE": 1.1}, "spread_in_decades": 1.3}, {"celsius": 500, "log10_per_second": {"r²SCAN+rVV10": 2.9, "HSE06-D3(BJ)": 3.2, "rev-vdW-DF2": 4.0, "RPBE": 2.6}, "spread_in_decades": 1.1}]}]}, "states": {"about": "All of these are r²SCAN+rVV10's, unless a key names another method. An atom's number is its place in the cell, and a bonded neighbour is any atom within about 1.3 times the sum of the covalent radii, which at a saddle can be a mere contact. Energies count from the surface before the step, with any arriving gas far away. An imaginary wavenumber is from DFT's curvature along a direction that the optimiser's model gave, so its size is a lower limit. Stiff vibrations are the harmonic ones above 1300 cm⁻¹, of the atoms around the reacting bonds alone. Bader's charges are left out where their basins were doubtful, and on a slab with covalent bonds between like atoms, where their signs can mislead. Löwdin's are on another scale, and are too positive by the electrons that their orbitals miss, as their mean shows. A slab's gap and edges are those of the whole thin slab at its k-points, surface states and underside included, so they aren't the material's own. Those points omit Γ, so they can overstate even the slab's gap, and serve only to compare states. Where a molecule has no bound empty level, its LUMO is a state of its box. The dipole is the whole cell's, and is positive where its positive end is on top.", "in_order": [{"state": "the surface before the step", "is": "a minimum", "bonded_neighbours_Å": {"Ge10": "Ge22 2.50, Ge26 2.50, Ge9 2.52", "Ge11": "Ge27 2.41, Ge23 2.41, Ge12 2.52"}, "loewdin_charges_e": {"Ge10": -0.09, "Ge11": 0.21, "mean of all atoms": 0.03}, "gap_eV": {"r²SCAN+rVV10": 0.78, "HSE06-D3(BJ)": 1.16}, "band_edges_from_the_vacuum_eV": {"r²SCAN+rVV10": {"highest_filled": -5.02, "lowest_empty": -4.24}, "HSE06-D3(BJ)": {"highest_filled": -5.12, "lowest_empty": -3.97}}, "dipole_e_Å": -0.09}, {"state": "the arriving gas", "is": "a molecule of Ge₂H₆", "lengths_Å": {"Ge145–Ge146": 2.4}, "stiff_vibrations_per_cm": [2136, 2141, 2145, 2146, 2155, 2156], "bonded_neighbours_Å": {"Ge145": "H152 1.52, H151 1.52, H150 1.52, Ge146 2.40", "Ge146": "H148 1.52, H149 1.52, H147 1.52, Ge145 2.40"}, "loewdin_charges_e": {"Ge145": 0.28, "Ge146": 0.28, "mean of all atoms": 0.04}, "homo_lumo_gap_eV": {"r²SCAN+rVV10": 6.99, "HSE06-D3(BJ)": 7.16}}, {"state": "the adsorbed complex", "is": "a minimum off the path, the lowest that was found with the gas whole, which may lie at another site", "energy_eV": -0.61, "lengths_Å": {"Ge145–Ge146": 2.41, "H147–Ge14": 1.9, "Ge146–Ge14": 3.31}, "stiff_vibrations_per_cm": [1777, 2128, 2130, 2148, 2152, 2162], "bonded_neighbours_Å": {"Ge14": "H147 1.90, Ge30 2.43, Ge26 2.43, Ge13 2.55", "Ge145": "H151 1.52, H152 1.52, H150 1.52, Ge146 2.41", "Ge146": "H148 1.52, H149 1.53, H147 1.59, Ge145 2.41", "H147": "Ge146 1.59, Ge14 1.90"}, "loewdin_charges_e": {"Ge14": 0.18, "Ge145": 0.28, "Ge146": 0.36, "H147": -0.06, "mean of all atoms": 0.03}, "gap_eV": {"r²SCAN+rVV10": 0.78, "HSE06-D3(BJ)": 1.16}, "dipole_e_Å": 0.23, "other_bonds_since_the_reactants": "Ge14–H147 formed"}, {"state": "the path's start", "is": "a minimum", "energy_eV": -0.52, "lengths_Å": {"Ge145–Ge11": 4.32, "Ge146–Ge10": 4.47, "Ge145–Ge146": 2.4}, "other_bonds_since_the_reactants": "Ge11–H149 formed"}, {"state": "the saddle", "is": "a saddle", "energy_eV": 0.01, "lengths_Å": {"Ge145–Ge11": 2.72, "Ge146–Ge10": 2.92, "Ge145–Ge146": 2.69}, "angles_deg": {"Ge146–Ge145–Ge11": 72, "Ge145–Ge146–Ge10": 179}, "imaginary_wavenumber_per_cm": 116, "stiff_vibrations_per_cm": [2034, 2113, 2139, 2139, 2195, 2202], "bonded_neighbours_Å": {"Ge10": "Ge22 2.48, Ge26 2.48, Ge9 2.49, Ge146 2.92", "Ge11": "Ge27 2.45, Ge23 2.45, Ge12 2.59, Ge145 2.72", "Ge145": "H152 1.53, H150 1.53, H151 1.54, Ge146 2.69, Ge11 2.72", "Ge146": "H149 1.51, H148 1.51, H147 1.51, Ge145 2.69, Ge10 2.92"}, "loewdin_charges_e": {"Ge10": -0.11, "Ge11": 0.11, "Ge145": 0.21, "Ge146": 0.35, "mean of all atoms": 0.03}, "gap_eV": {"r²SCAN+rVV10": 0.74, "HSE06-D3(BJ)": 1.11}, "dipole_e_Å": 0.11}, {"state": "the path's end", "is": "a minimum", "energy_eV": -1.48, "lengths_Å": {"Ge145–Ge11": 2.42, "Ge146–Ge10": 2.42, "Ge145–Ge146": 4.12}, "stiff_vibrations_per_cm": [2084, 2110, 2115, 2125, 2144, 2159], "bonded_neighbours_Å": {"Ge10": "Ge146 2.42, Ge22 2.43, Ge26 2.43, Ge9 2.48", "Ge11": "Ge145 2.42, Ge27 2.43, Ge23 2.44, Ge12 2.58", "Ge145": "H150 1.53, H152 1.53, H151 1.53, Ge11 2.42", "Ge146": "H149 1.52, H148 1.52, H147 1.53, Ge10 2.42"}, "loewdin_charges_e": {"Ge10": 0.01, "Ge11": -0.01, "Ge145": 0.25, "Ge146": 0.29, "mean of all atoms": 0.03}, "gap_eV": {"r²SCAN+rVV10": 0.54, "HSE06-D3(BJ)": 0.9}, "dipole_e_Å": -0.06}]}, "structures": {"about": "Positions in Å of the reacting groups and the atoms that hold them, with the vacuum along +z. The slab is periodic in its plane, so two bonded atoms may be printed a cell apart. The minima and saddles are r²SCAN+rVV10's.", "the path's start": "Ge9 0.97 7.76 15.12; Ge10 3.34 7.76 15.97; Ge11 8.67 7.75 15.21; Ge12 11.10 7.75 15.99; Ge22 3.81 5.96 14.30; Ge23 7.84 5.67 14.26; Ge26 3.82 9.56 14.31; Ge27 7.84 9.84 14.28; Ge145 9.14 9.22 19.25; Ge146 7.21 8.31 18.13; H147 6.50 7.21 18.91; H148 6.21 9.33 17.60; H149 7.72 7.53 16.84; H150 9.99 10.00 18.26; H151 8.65 10.13 20.36; H152 9.94 8.06 19.84", "the saddle": "Ge9 0.85 7.76 15.10; Ge10 3.24 7.75 15.84; Ge11 8.67 7.76 15.41; Ge12 11.19 7.75 15.98; Ge22 3.79 5.92 14.26; Ge23 7.88 5.71 14.32; Ge26 3.80 9.58 14.26; Ge27 7.87 9.80 14.32; Ge145 8.36 7.83 18.11; Ge146 5.91 7.79 17.01; H147 5.56 6.55 17.81; H148 5.60 9.15 17.58; H149 5.93 7.65 15.51; H150 9.25 9.07 18.20; H151 7.42 7.93 19.32; H152 9.16 6.55 18.31", "the path's end": "Ge9 0.72 7.77 15.04; Ge10 3.14 7.74 15.54; Ge11 8.54 7.78 15.57; Ge12 11.08 7.76 16.02; Ge22 3.84 5.83 14.23; Ge23 7.89 5.77 14.35; Ge26 3.87 9.69 14.27; Ge27 7.90 9.76 14.31; Ge145 7.38 7.96 17.68; Ge146 3.29 7.54 17.95; H147 1.93 7.02 18.40; H148 3.56 8.90 18.60; H149 4.36 6.54 18.34; H150 8.17 8.80 18.68; H151 6.04 8.66 17.46; H152 7.09 6.60 18.32"}, "run_times": ["relaxations with the learned potential PET-MAD and D3(BJ) (144 atoms): 31 s on 8 vCPUs (Intel Xeon).", "r²SCAN+rVV10 relaxation in our DFT code, with the learned potential PET-MAD choosing the steps, 14 runs (144 to 154 atoms): 101 to 973 s each on 16 vCPUs (AMD EPYC, AMD EPYC 9755, Intel Xeon, Intel Xeon 6975P-C).", "r²SCAN+rVV10 single point in our DFT code, with a search for lower electronic states, 15 runs (144 to 152 atoms): 215 to 2,005 s each on 16 vCPUs (AMD EPYC, AMD EPYC 9755, Intel Xeon, Intel Xeon 6975P-C).", "search for the step's paths with the learned potential PET-MAD and D3(BJ) (152 atoms): 5,873 s on 16 vCPUs (AMD EPYC).", "r²SCAN+rVV10 relaxation of a molecule in our DFT code, with the learned potential PET-MAD choosing the steps (8 atoms): 21 s on 8 vCPUs (AMD EPYC).", "r²SCAN+rVV10 single point of a molecule in our DFT code, with a search for lower electronic states (8 atoms): 20 s on 8 vCPUs (AMD EPYC).", "r²SCAN+rVV10 search for saddles and their ends in our DFT code, with the learned potential PET-MAD choosing the steps (152 atoms): 1,609 s on 16 vCPUs (AMD EPYC).", "rev-vdW-DF2 single point in our DFT code, with a search for lower electronic states, 2 runs (144 to 152 atoms): 157 to 331 s each on 16 vCPUs (AMD EPYC, AMD EPYC 9755).", "RPBE single point in our DFT code, with a search for lower electronic states, 2 runs (144 to 152 atoms): 191 to 399 s each on 16 vCPUs (AMD EPYC 9755, Intel Xeon).", "HSE06-D3(BJ) single point in our DFT code, with a search for lower electronic states (152 atoms): 37 s on one H100.", "rev-vdW-DF2 single point of a molecule in our DFT code, with a search for lower electronic states (8 atoms): 14 s on 8 vCPUs (AMD EPYC).", "RPBE single point of a molecule in our DFT code, with a search for lower electronic states (8 atoms): 6 s on 8 vCPUs (AMD EPYC).", "HSE06-D3(BJ) single point of a molecule in our DFT code, with a search for lower electronic states (8 atoms): 18 s on 8 vCPUs (AMD EPYC).", "a run of our DFT code that needed more memory, 2 runs (144 to 152 atoms): 476 to 515 s each on 16 vCPUs (AMD EPYC).", "HSE06-D3(BJ) single point in our DFT code, with a search for lower electronic states (144 atoms): 1,882 s on 32 vCPUs (AMD EPYC 9755).", "rev-vdW-DF2 single points on 3 structures in our DFT code, with a search for lower electronic states (152 atoms): 388 s on 16 vCPUs (AMD EPYC).", "RPBE single points on 3 structures in our DFT code, with a search for lower electronic states (152 atoms): 547 s on 16 vCPUs (AMD EPYC).", "HSE06-D3(BJ) single points on 3 structures in our DFT code, with a search for lower electronic states (152 atoms): 4,680 s on 32 vCPUs (Intel Xeon).", "r²SCAN+rVV10 force constants by finite differences in our DFT code, 4 runs (144 to 152 atoms): 2,300 to 6,028 s each on 16 vCPUs (AMD EPYC, Intel Xeon).", "r²SCAN+rVV10 force constants by finite differences in our DFT code (8 atoms): 106 s on 8 vCPUs (AMD EPYC).", "search for the lowest product with the learned potential PET-MAD and D3(BJ) (152 atoms): 386 s on 16 vCPUs (AMD EPYC)."]}